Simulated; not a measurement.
{"formula": "SrCaNi", "space_group": "P2_1/m", "property": "Bader charges", "method": {"name": "r²SCAN+rVV10, with Bader's analysis of the density", "program": "our DFT code", "known_error": "In our tests on over 100 crystals, our DFT code's and VASP's mean charges of an element differed by 0.01 e in the median, and by about 0.3 e at most, in perchlorates, where our DFT code's match a calculation with all the electrons."}, "notes": ["A Bader charge is not an oxidation state: in a salt it's usually smaller, and in an alloy it also counts how the atoms share the space.", "Our own script averages the atoms' charges, and gives any maximum of the density on a bond between two like atoms of a non-metal or metalloid to those atoms.", "Electrons between the atoms, as in an electride, count as an atom's unless the density has a maximum there."], "caution": "The crystal's structure or ground state is in some doubt; see the notes after the results.", "structure": {"cell": {"a": 6.64, "b": 4.048, "c": 7.997, "beta": 111.64}, "sites": [["Sr", "2e", 0.2502, 0.25, 0.1986], ["Ca", "2e", 0.2225, 0.25, 0.6983], ["Ni", "2e", 0.5841, 0.25, 0.0198]], "relaxed_in": "r²SCAN+rVV10", "starting_structure": "a calculated one from the Alexandria database"}, "values": {"mean_charges_e": {"Sr": 1.02, "Ca": 0.54, "Ni": -1.56}, "mean_basin_volumes_Å3": {"Sr": 30.1, "Ca": 35.3, "Ni": 34.5}}, "ground_state": {"method": "r²SCAN+rVV10", "program": "our DFT code", "energy_above_hull_meV_per_atom": 81, "magnetic_order": "antiferromagnetic", "kind_of_order_is_decided_in_this_method": false}, "notes_on_the_results": {"notes": ["The remaining notes are on the crystal's structure and ground state.", "Another structure of this formula, one from Alexandria in space group P2_1/m too but with its atoms arranged differently, lies 36 meV per atom below the crystal.", "The magnetic order is undecided, since the lowest states are too close to rank with confidence. DFT often gives a metal weak moments that the real one lacks, so this one's may not be real."]}, "run_times": {"this_property": ["Our DFT code, r²SCAN+rVV10 single point with Bader charges (12 atoms, 216 k-points, spin-polarised): 2.7 min on 16 vCPUs (Intel Xeon)."]}}